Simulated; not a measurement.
{"formula": "Fe5ZnAl6", "space_group": "Cmmm", "property": "orbital make-up of the electronic states", "method": {"name": "r²SCAN, with Löwdin's projections of the states", "program": "our DFT code", "known_error": "In our tests on 61 crystals, our DFT code and VASP agreed within 0.05 eV on a centre and 1 point on a share nine times in ten, but another choice of orbitals often changes a share by 10 to 60% of itself, and typically moves a centre by 0.1 eV, or by 0.3 for an early metal's d and 0.7 for a metal's p."}, "notes": ["Our DFT code projects the states on free atoms' orbitals, made orthogonal by Löwdin's method, and our own script averages over energy, so counts and shares are approximate.", "A shell's centre is the mean energy of the middle 80% of its filled states, over all its element's atoms, and its marks are the means around their 10% and 90% points. Its count includes its share of the bonds, so a formally empty shell has one too.", "In our tests against measurement (in arXiv:1505.05245 and arXiv:2007.11150), r²SCAN put the d states of Zn and Cd 1.6 to 3.2 eV too high.", "Energies are from the Fermi level, and states are counted down to −12 eV, or −17 for Zn 3d and Al 3p. A shell may have gaps between its marks, so its centre is a mean and needn't be a level. Weight in a distant band can pull a mark far out, and the centre too.", "Densities of states are of both spins, and are converged to about 5%, except beside narrow peaks and in dips. Those at the Fermi level are averaged over about 0.1 eV, so beside a steep edge they take in its tail.", "The rest of the states lies in shells that aren't named, such as most elements' outer s, or in no orbital, as between the atoms. Most metals' empty p shells aren't projected on, so their neighbours' counts and shares take in part of that weight.", "The remaining notes are on the crystal's structure and ground state.", "r²SCAN puts the magnetic metals Cr, Fe and Co too low in energy beside many of their compounds, so one that has been made can seem unstable, most of all where that element is among its competing phases.", "r²SCAN can give a metal moments that are too large, or that the real one lacks, and can choose the wrong order."], "caution": "The crystal's structure or ground state is in some doubt; see the notes after the results.", "values": {"filled_shells": {"Fe 3d": {"electrons_per_atom": 6.9, "centre_eV": -2.81, "lower_mark_eV": -4.7, "upper_mark_eV": -1.0}, "Zn 3d": {"electrons_per_atom": 9.9, "centre_eV": -8.4, "lower_mark_eV": -8.7, "upper_mark_eV": -7.8}, "Al 3p": {"electrons_per_atom": 2.5, "centre_eV": -4.48, "lower_mark_eV": -8.7, "upper_mark_eV": -1.3}}, "states_at_the_fermi_level_per_eV_per_atom": 0.34, "mean_states_per_eV_per_atom_in_ranges_from_the_fermi_level": {"−1.5 to 0 eV": 0.47, "−0.3 to 0 eV": 0.27, "0 to 0.3 eV": 0.53, "0 to 1.5 eV": 0.7}, "shares_at_the_fermi_level_percent": {"Fe 3d": 73, "Al 3p": 16, "the rest": 11}, "states_at_the_fermi_level_per_eV_per_atom_of_its_element": {"Fe 3d": 0.6, "Zn 3d": 0.009, "Al 3p": 0.11}}, "structure": {"cell": {"a": 3.727, "b": 11.262, "c": 7.398}, "sites": [["Fe", "2a", 0, 0, 0], ["Fe", "4i", 0, 0.3316, 0], ["Fe", "4j", 0, 0.3391, 0.5], ["Zn", "2d", 0, 0, 0.5], ["Al", "4l", 0, 0.5, 0.2405], ["Al", "8n", 0, 0.1687, 0.2517]], "relaxed_in": "r²SCAN", "starting_structure": "a calculated one from the Alexandria database"}, "ground_state": {"method": "r²SCAN", "program": "our DFT code", "energy_above_hull_meV_per_atom": 43, "magnetic_order": "ferrimagnetic"}, "notes_on_the_results": {"notes": ["Within 1.5 eV of the Fermi level the density of states, per eV and atom and averaged over about 0.1 eV, is highest (0.91) at +0.80 eV. It stays above half of that from +0.08 to +1.48 eV. Within 1.5 eV of the Fermi level it is lowest (0.25) at −0.15 eV.", "The remaining notes are on the crystal's structure and ground state.", "The crystal's relaxation moved far from the starting structure.", "Against the structure on which the magnetic orders were first compared, the lowest one's relaxation strains the crystal by up to 2.8% and shifts atoms by up to 0.07 Å."]}, "run_times": {"this_property": ["Our DFT code, r²SCAN single point with density of states (12 atoms, 500 k-points, 3,249-point k-mesh for the density of states, spin-polarised): 65 s on 16 vCPUs (AMD EPYC)."]}}